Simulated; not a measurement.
{"material": "amorphous SiO₂/largely crystalline HfO₂ with an oxide layer of 75% Ba and 25% Rb", "family": "dipole layers between amorphous silica and largely crystalline hafnia", "design": {"dopant": "Ba", "codopant": "Rb", "share": 25}, "added_cations_1e14_per_cm2": {"Ba": 5.44, "Rb": 1.81}, "method": "Learned potentials made this structure. NEP89 quenched the two films, and PET-MAD relaxed them, and then, with every mass set to 25 u, melted the middle of the stack at 5000 K, held it at 3200 K for 4.5 ps, cooled it to 1400 K in 9 ps and then to 100 K, and relaxed it. r²SCAN at 500 eV (PAW, Γ point, dipole correction) then relaxed it for up to 12 steps, towards 0.12 eV/Å. Atoms tagged 0 stayed where the potentials put them, and those tagged 2 moved as one body. The undoped stacks' and crystalline oxides' values were calculated beforehand in the DFT code, with the same PAW files. A threshold shift is the vacuum step of a blank, which is the same stack with a layer of HfO₂, less this stack's.", "check_against_measurements": "This method missed its check: for six elements, differences between mean shifts were 0.32 V off, where 0.25 was allowed and predicting no change gives 0.44. That supports a large change's direction, and not its size. The other quantities are unchecked. No measured shift was compared for Ba. No measured shift was compared for Rb.", "limits": "There is no silicon channel, gate metal or fixed charge, and the layer was put at the interface by hand. The potentials have no explicit long-range electrostatics. PET-MAD's energies favour large dipoles more than r²SCAN's do, so it probably exaggerates differences between layers. The slab's free faces can set its gap. The melt's height is fixed by an assumed volume for each oxide, which the added thickness mostly repeats.", "note": "This is one small glass. Its step scatters from glass to glass by 0.6 to 1.2 V, depending on the layer, so only the mean of many is a prediction. A state's shares are as the DFT code divides it among the atoms, and another division would give other shares.", "zero_of_the_shifts": "The blank only adds HfO₂ to HfO₂, which should shift nothing, yet its vacuum step lies 0.26 ± 0.05 V from that of the stack with no layer, for an unknown cause. So the zero of these shifts is unsure by about that much, and those from the blank were mostly more negative than the measured ones.", "threshold_shift_of_all_cells_V": {"mean": -1.419, "standard_error": 0.091, "cells": 123, "mean_from_the_stack_with_no_layer": -1.155}, "r2SCAN": {"vacuum_step_hafnia_less_silica_eV": -0.79, "slab_gap_eV": 4.101, "highest_filled_state_shares": {"Si": 0.0, "O": 0.94, "Hf": 0.03, "Ba": 0.02, "Rb": 0.01}, "lowest_empty_state_shares": {"Si": 0.0, "O": 0.4, "Hf": 0.59, "Ba": 0.0, "Rb": 0.0}, "threshold_shift_V": -0.603, "largest_force_left_eV_per_angstrom": 0.294, "dopants": {"Ba": {"effective_coordination_number": 5.18, "oxygen_bond_angstrom": 2.672, "share_of_its_oxygens_on_Si": 0.3, "share_of_its_oxygens_on_Hf": 0.7}, "Rb": {"effective_coordination_number": 6.03, "oxygen_bond_angstrom": 2.876, "share_of_its_oxygens_on_Si": 0.33, "share_of_its_oxygens_on_Hf": 0.67}}, "Si_O_Si_bridges": 46, "oxygens_on_one_Si": 4, "O_O_bonds": 0}, "structure_from_the_learned_potentials": {"cell_angstrom": [10.5, 10.5, 29.0], "elements": "Si O O O O O O O O O Si Si O Si O O O O O Si O O Si Si Si O O Si O O O O O Si Si Si Si O O O Si O Si O O Si O Si O O O O O O O Si Si O O Si O Si Si O O Si O O O O O Si Hf Hf O Hf Hf O O O Hf O Hf O O O O O O O O O O O Hf Hf O O O O O O O O O O O Hf O O O Hf O Hf Hf O Hf O O Hf O Hf Hf O O Hf O O Hf O O Hf Hf O Hf O O O Hf O Hf O O Hf Ba O Ba O O O Ba Ba O Rb O Ba Rb Ba O", "tags": "010010000000111110100001100110100011110101010110101010110010011000011110111212122212222222211122112221121221121212111212122211122111212111121221111111111111111", "positions_angstrom": [[1.001, 0.464, 6.063], [0.621, 9.205, 9.914], [0.733, 9.462, 5.437], [10.414, 1.648, 5.722], [2.557, 8.538, 11.532], [9.079, 9.995, 8.401], [3.467, 5.588, 7.276], [7.79, 6.24, 5.075], [2.524, 7.428, 5.45], [0.857, 7.606, 7.388], [3.625, 1.691, 6.527], [9.263, 5.832, 5.658], [9.806, 2.114, 12.177], [3.956, 9.41, 11.461], [6.12, 2.136, 12.77], [8.194, 4.309, 11.996], [7.102, 6.572, 11.492], [1.061, 4.887, 7.625], [10.461, 8.299, 12.446], [0.24, 6.236, 8.018], [2.949, 3.075, 7.014], [9.174, 3.035, 7.755], [0.988, 7.881, 5.786], [7.204, 5.034, 10.904], [2.723, 3.708, 10.926], [4.939, 6.402, 5.127], [7.831, 2.153, 5.697], [0.584, 1.436, 11.36], [0.253, 6.351, 9.662], [4.55, 7.909, 7.207], [5.07, 1.841, 10.14], [6.599, 3.22, 7.755], [0.977, 0.293, 7.669], [2.572, 4.368, 7.888], [9.104, 3.21, 11.207], [0.075, 10.362, 8.935], [0.495, 5.385, 10.993], [7.358, 8.978, 10.269], [10.41, 6.859, 5.066], [5.178, 8.276, 11.803], [3.802, 6.824, 6.242], [8.105, 2.504, 10.101], [9.294, 2.764, 6.131], [7.816, 4.902, 9.406], [5.089, 1.95, 5.859], [6.318, 7.829, 10.757], [3.014, 3.831, 9.346], [7.906, 3.385, 8.732], [10.284, 3.992, 10.418], [3.947, 0.714, 7.76], [3.957, 0.069, 12.495], [9.305, 6.053, 7.282], [0.033, 1.183, 9.873], [6.349, 5.993, 7.237], [2.119, 5.169, 11.218], [5.344, 2.712, 11.534], [7.565, 9.588, 8.731], [6.233, 4.165, 5.3], [1.003, 0.108, 12.123], [6.339, 5.727, 5.63], [6.504, 0.295, 8.505], [4.958, 0.599, 9.074], [0.981, 9.05, 11.522], [2.498, 0.951, 5.615], [7.126, 8.416, 7.712], [6.422, 2.822, 6.168], [9.533, 4.225, 5.406], [0.044, 5.532, 12.488], [5.625, 7.107, 9.499], [3.89, 3.396, 12.004], [4.374, 9.828, 9.916], [5.906, 7.376, 7.942], [0.581, 0.73, 16.987], [3.318, 0.105, 18.323], [10.127, 2.173, 19.756], [8.731, 7.142, 23.506], [6.529, 0.136, 18.072], [1.728, 8.396, 21.921], [7.293, 8.65, 17.816], [1.731, 0.421, 22.116], [3.48, 9.808, 22.405], [5.23, 8.396, 21.923], [8.717, 3.658, 19.741], [10.483, 5.992, 23.929], [3.48, 3.185, 23.876], [8.73, 5.669, 22.12], [10.48, 8.432, 23.878], [5.229, 3.146, 21.92], [6.976, 3.184, 23.876], [6.98, 8.434, 23.881], [3.482, 0.745, 23.93], [8.926, 4.758, 18.118], [4.928, 1.259, 19.047], [9.208, 10.473, 18.006], [3.481, 4.557, 22.405], [10.48, 9.807, 22.408], [3.225, 5.424, 15.892], [7.203, 10.04, 20.18], [10.481, 3.184, 23.874], [6.979, 0.745, 23.934], [1.731, 3.147, 21.92], [7.491, 2.096, 19.164], [5.069, 6.806, 17.843], [3.481, 5.994, 23.932], [1.944, 1.566, 18.77], [8.73, 8.396, 21.923], [5.232, 0.421, 22.116], [0.176, 5.87, 18.154], [10.299, 2.303, 16.166], [5.229, 5.671, 22.117], [1.616, 4.297, 17.976], [6.98, 9.807, 22.41], [2.104, 6.707, 18.783], [1.732, 7.141, 23.503], [1.575, 3.22, 19.711], [3.486, 4.016, 20.155], [9.262, 8.555, 16.972], [8.729, 0.42, 22.121], [10.054, 7.615, 18.915], [5.231, 1.892, 23.504], [3.177, 9.568, 20.094], [8.73, 1.892, 23.505], [5.23, 7.142, 23.506], [6.979, 5.995, 23.93], [5.046, 3.993, 17.968], [5.341, 3.11, 19.678], [6.799, 1.091, 16.428], [10.481, 0.744, 23.93], [1.732, 1.894, 23.503], [7.972, 8.34, 15.468], [0.025, 9.823, 20.367], [6.137, 7.606, 16.238], [6.979, 4.558, 22.405], [0.046, 4.649, 20.232], [10.481, 4.558, 22.404], [1.602, 9.466, 17.996], [6.894, 4.455, 20.293], [10.396, 9.759, 15.84], [8.985, 0.489, 19.878], [1.733, 5.672, 22.113], [1.464, 8.444, 19.683], [3.476, 8.435, 23.875], [8.73, 3.146, 21.921], [3.62, 5.467, 17.78], [4.829, 0.4, 14.732], [4.905, 8.205, 14.888], [6.776, 7.3, 19.884], [2.504, 0.881, 16.324], [1.769, 2.483, 11.332], [10.257, 6.753, 16.426], [1.669, 3.489, 15.168], [8.904, 6.711, 13.741], [5.84, 4.231, 10.984], [2.027, 8.255, 15.121], [6.552, 5.886, 15.313], [7.491, 3.514, 16.268], [8.718, 0.115, 13.825], [4.645, 6.022, 13.601], [4.873, 9.751, 17.371]]}, "structure_after_r2SCAN": {"cell_angstrom": [10.5, 10.5, 29.0], "elements": "Si O O O O O O O O O Si Si O Si O O O O O Si O O Si Si Si O O Si O O O O O Si Si Si Si O O O Si O Si O O Si O Si O O O O O O O Si Si O O Si O Si Si O O Si O O O O O Si Hf Hf O Hf Hf O O O Hf O Hf O O O O O O O O O O O Hf Hf O O O O O O O O O O O Hf O O O Hf O Hf Hf O Hf O O Hf O Hf Hf O O Hf O O Hf O O Hf Hf O Hf O O O Hf O Hf O O Hf Ba O Ba O O O Ba Ba O Rb O Ba Rb Ba O", "tags": "010010000000111110100001100110100011110101010110101010110010011000011110111212122212222222211122112221121221121212111212122211122111212111121221111111111111111", "positions_angstrom": [[1.001, 0.464, 6.063], [0.72, 9.201, 9.826], [0.733, 9.462, 5.437], [10.414, 1.648, 5.722], [2.695, 8.578, 11.454], [9.079, 9.995, 8.401], [3.467, 5.588, 7.276], [7.79, 6.24, 5.075], [2.524, 7.428, 5.45], [0.857, 7.606, 7.388], [3.625, 1.691, 6.527], [9.263, 5.832, 5.658], [9.679, 2.054, 12.174], [4.047, 9.514, 11.342], [6.003, 2.342, 12.673], [8.015, 4.238, 11.977], [7.078, 6.57, 11.411], [1.061, 4.887, 7.625], [10.694, 8.088, 12.265], [0.24, 6.236, 8.018], [2.949, 3.075, 7.014], [9.174, 3.035, 7.755], [0.988, 7.881, 5.786], [7.112, 5.026, 10.859], [2.542, 3.732, 10.957], [4.939, 6.402, 5.127], [7.831, 2.153, 5.697], [0.489, 1.4, 11.408], [0.172, 6.34, 9.664], [4.55, 7.909, 7.207], [5.022, 1.902, 10.034], [6.599, 3.22, 7.755], [0.977, 0.293, 7.669], [2.572, 4.368, 7.888], [8.997, 3.184, 11.22], [0.075, 10.367, 8.925], [0.298, 5.415, 11.045], [7.409, 8.976, 10.266], [10.41, 6.859, 5.066], [5.275, 8.439, 11.791], [3.802, 6.824, 6.242], [8.055, 2.461, 10.072], [9.294, 2.764, 6.131], [7.818, 4.894, 9.399], [5.089, 1.95, 5.859], [6.326, 7.852, 10.728], [2.858, 3.867, 9.39], [7.906, 3.385, 8.732], [10.178, 3.987, 10.453], [3.947, 0.714, 7.76], [3.959, 0.352, 12.099], [9.305, 6.053, 7.282], [0.014, 1.161, 9.891], [6.349, 5.993, 7.237], [1.921, 5.179, 11.332], [5.222, 2.821, 11.406], [7.565, 9.588, 8.731], [6.233, 4.165, 5.3], [0.992, 0.044, 12.08], [6.339, 5.727, 5.63], [6.504, 0.295, 8.505], [4.97, 0.617, 9.034], [1.099, 9.02, 11.415], [2.498, 0.951, 5.615], [7.126, 8.416, 7.712], [6.422, 2.822, 6.168], [9.533, 4.225, 5.406], [-0.255, 5.478, 12.528], [5.585, 7.143, 9.494], [3.785, 3.47, 11.937], [4.462, 9.77, 9.78], [5.906, 7.376, 7.942], [-0.325, 1.395, 16.378], [2.384, 0.852, 17.824], [9.21, 2.915, 19.203], [7.804, 7.889, 22.918], [5.564, 0.754, 17.575], [0.801, 9.144, 21.334], [6.416, 9.315, 17.238], [0.804, 1.169, 21.528], [2.553, 10.556, 21.817], [4.303, 9.144, 21.336], [7.784, 4.388, 19.118], [9.557, 6.74, 23.341], [2.553, 3.933, 23.288], [7.804, 6.417, 21.532], [9.554, 9.179, 23.29], [4.302, 3.893, 21.332], [6.05, 3.932, 23.288], [6.053, 9.182, 23.293], [2.555, 1.493, 23.342], [8.066, 5.441, 17.486], [4.006, 1.954, 18.535], [8.358, 11.174, 17.44], [2.554, 5.304, 21.817], [9.554, 10.554, 21.82], [2.381, 6.114, 15.418], [6.292, 10.762, 19.599], [9.554, 3.931, 23.286], [6.053, 1.492, 23.347], [0.804, 3.894, 21.332], [6.576, 2.812, 18.591], [4.266, 7.411, 17.333], [2.554, 6.742, 23.344], [0.998, 2.302, 18.185], [7.803, 9.144, 21.336], [4.306, 1.168, 21.528], [-0.682, 6.552, 17.672], [9.399, 2.98, 15.577], [4.302, 6.418, 21.529], [0.724, 5.006, 17.428], [6.053, 10.555, 21.822], [1.229, 7.427, 18.28], [0.805, 7.889, 22.916], [0.658, 3.936, 19.15], [2.578, 4.767, 19.566], [8.431, 9.232, 16.486], [7.803, 1.168, 21.533], [9.149, 8.314, 18.398], [4.304, 2.64, 22.916], [2.253, 10.307, 19.565], [7.803, 2.64, 22.917], [4.303, 7.89, 22.918], [6.052, 6.743, 23.342], [4.086, 4.596, 17.383], [4.457, 3.81, 19.098], [5.905, 1.662, 15.928], [9.554, 1.492, 23.342], [0.805, 2.641, 22.915], [7.251, 8.761, 14.956], [-0.894, 10.562, 19.789], [5.422, 8.053, 15.693], [6.052, 5.305, 21.817], [-0.88, 5.388, 19.65], [9.555, 5.305, 21.816], [0.682, 10.18, 17.466], [5.982, 5.202, 19.693], [9.516, 10.395, 15.256], [8.083, 1.235, 19.29], [0.806, 6.419, 21.525], [0.55, 9.159, 19.149], [2.55, 9.183, 23.287], [7.803, 3.894, 21.333], [2.754, 6.137, 17.305], [3.937, 1.026, 14.401], [4.169, 8.743, 14.441], [5.901, 8.006, 19.345], [1.608, 1.574, 15.765], [1.632, 2.505, 11.45], [9.545, 7.467, 15.951], [0.871, 4.156, 14.668], [8.654, 7.158, 13.545], [5.707, 4.303, 10.789], [1.419, 8.916, 15.014], [5.791, 6.336, 14.785], [6.865, 3.93, 15.472], [7.606, 0.35, 13.197], [3.765, 6.497, 13.2], [3.894, 10.436, 16.884]]}, "run_times": ["melt and quench of 2 cells with the learned potential PET-MAD, 64 runs (159 atoms): 1,761 to 6,635 s each on 4 vCPUs (AMD EPYC, Intel Xeon).", "r²SCAN relaxation, 123 runs (159 atoms): 126 to 4,817 s each on 16 vCPUs (AMD EPYC, Intel Xeon).", "HSE06 single point, 4 runs (159 atoms): 655 to 1,001 s each on 16 vCPUs (Intel Xeon)."]}